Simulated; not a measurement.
{"formula": "Ba2GeTe2Se2", "space_group": "P2_1/m", "property": "point defect", "of": {"defect": "Ba vacancy", "site": ["Ba", "2e", 0.2292, 0.25, 0.5568]}, "method": {"name": "DD-RSH-CAM supercell at one k-point, with the atoms held where r²SCAN+rVV10 left them after a search in PBEsol, and corrected for its size", "program": "VASP 6.6.1, with our DFT code for the band gap and the permittivities, and pydefect 0.10.1 for the correction"}, "notes": ["Charges from +2 to −2 were calculated, in a supercell of 56 atoms whose images lie 12.3 Å apart. There, at one mean-value k-point, away from Γ, VASP relaxed 37 defect structures with PBEsol, and then, with r²SCAN+rVV10, the best at each charge that the defect held. A relaxation stops, often at its first step in the second functional, once it is predicted to gain under 4 meV more in the first or 8 meV in the second, and that gain is counted. One that runs out of steps may have up to 50 meV left. The size correction (after Kumagai and Oba) uses a static permittivity of 11.3 to 14.1 by axis. Of two sites it is on the one that is lowest at a charge of −2, by 0.26 eV in PBEsol. Its other charges were started only there, and on another site its levels may differ.", "The remaining notes are on the crystal's structure and ground state.", "Without spin–orbit coupling, a narrow gap in r²SCAN+rVV10 of a compound of Sb, Te, Hg or Tl can be too wide as well as too narrow.", "With spin–orbit coupling a gap in r²SCAN+rVV10 is usually too narrow, so it needn't be nearer the real one than the gap without."], "caution": "Some of these results are doubtful; see the notes after them.", "values": {"host_band_gap_eV": 1.93, "stable_charges": null, "transition_levels": [{"charges": "+2/0", "above_valence_band_eV": null, "below_conduction_band_eV": null}, {"charges": "0/-2", "above_valence_band_eV": 0.64, "below_conduction_band_eV": 1.29}]}, "structure": {"cell": {"a": 7.429, "b": 7.211, "c": 9.296, "beta": 108.36}, "sites": [["Ba", "2e", 0.219, 0.25, 0.0546], ["Ba", "2e", 0.2292, 0.25, 0.5568], ["Ge", "2e", 0.7856, 0.25, 0.1989], ["Te", "2e", 0.6062, 0.25, 0.3955], ["Te", "2e", 0.6144, 0.25, 0.9112], ["Se", "4f", 0.0039, 0.0041, 0.7458]], "relaxed_in": "r²SCAN+rVV10", "starting_structure": "a calculated one from the Materials Project"}, "ground_state": {"method": "r²SCAN+rVV10", "program": "our DFT code", "energy_above_hull_meV_per_atom": 0, "magnetic_order": "none"}, "notes_on_the_results": {"notes": ["VASP then ran DD-RSH-CAM on five of the defect's structures and on the perfect cell, with the atoms held. Those are the states that were stable in r²SCAN or might become so, and the hybrid hasn't tested any other charge. The valence-band top is the perfect cell's highest level, moved by r²SCAN's step from its k-point to the true top, and the gap of 1.9 eV is DD-RSH-CAM's by our DFT code. These values leave out spin–orbit coupling, which narrows the ground state's gap by 0.11 eV. DD-RSH-CAM's share of exact exchange falls from 100% at short range to 16% at long range, which is the inverse of the crystal's electronic permittivity, and is half way between at 0.4 Å.", "As the Fermi level rises through the gap, the defect's charge seems to go from +2 to 0, then −2. (+2/0) isn't settled: at a charge of +1, its electron might trap itself in so polar a crystal, and no distortion that would trap it was calculated. Whatever that state's energy, the charges +2 and 0 cross 0.16 eV above the valence-band top and 1.77 eV below the conduction-band bottom. The charge of 0 may not be stable at all, since the state at a charge of +1 may lie lower. (0/−2) lies 0.64 eV above the valence-band top and 1.29 eV below the conduction-band bottom. It takes more than one electron at once, but there the charge −1 lies 0.03 eV higher, so near that a negative U isn't shown.", "Counting from the valence-band top, the study from r²SCAN+rVV10's energies, in HSE06's gap of 1.6 eV, has (0/−1) unsettled at 0.07 eV; (−1/−2) at 0.60 eV. That puts (−1/−2) 0.95 eV below HSE06's conduction-band bottom. That study's energy at a charge of −1 isn't plain r²SCAN's, whose self-interaction tends to spread a carrier. The trapped hole's energy is taken from its orbital, as calculated in the same structure without that carrier.", "At a charge of −2, its 4 nearest Se (at first 3.30 to 3.35 Å away) move by under 0.05 Å on average, its 4 nearest Te (at first 3.57 to 3.79 Å away) move by up to 0.2 Å outwards and 0.1 Å inwards, and its nearest Ge (at first 3.88 Å away) moves about 0.05 Å inwards. At a charge of 0, one Te atom nearby moves 1.8 Å towards the site, and then has 1 Ge at 2.64 Å, 1 Te at 3.05 Å and 1 Ba at 3.51 Å, and 3 atoms have between them formed 2 Te–Te bonds of 3.05 to 3.31 Å. At a charge of +2, one Te atom nearby moves 3.1 Å, into the empty site, and then has 2 Se at 2.75 Å and 2 Te at 3.21 to 3.27 Å.", "With self-interaction taken out, the study in r²SCAN traps a hole 0.60 eV from the valence-band top, at a charge of −1. Methods can differ by half an eV or more on such a carrier, even on one structure.", "At a charge of +2 and 0 at least one starting structure didn't settle, or rearranged the whole cell, and is left out. At a charge of 0 or above, the vacancy's holes can bond the anions around it in many ways. So further starting structures brought those anions together, or moved one towards the empty site. The most promising new structures, if any, were also relaxed in r²SCAN+rVV10, and count where it finds them clearly lower. A still lower one isn't ruled out.", "At a charge of +2 it has in effect become Te on Ba's site beside a vacancy of Te. No barrier to that change was calculated, so a plain vacancy may persist, with other levels. Only the nearest neighbours are listed, so longer bonds may be left out."], "on_the_method": {"known_error": "This sort of defect wasn't checked systematically, but donors' levels deeper than 0.1 eV were 0.4 eV from measured ones on average, and anion vacancies' 0.2 eV."}}, "run_times": {"this_property": ["Our DFT code, r²SCAN DFPT permittivity and Born charges with their ground state (14 atoms, 60 k-points, further k-points of its own for the field's response): 3.7 min on 16 vCPUs (AMD EPYC).", "Our DFT code, RPA@r²SCAN dielectric matrix at one q-point with its ground state (14 atoms, 2 k-points, 1,972 empty bands, 150 eV screening cutoff): 1.8 min on 16 vCPUs (AMD EPYC).", "Our DFT code, DD-RSH-CAM single point (14 atoms, 36 k-points): 2.9 min on 32 vCPUs (AMD EPYC).", "Our DFT code, DD-RSH-CAM's screened stand-in single point with band energies (14 atoms, 36 k-points, bands at 3 k-points): 3.7 min on 32 vCPUs (AMD EPYC).", "Our DFT code, r²SCAN single point (14 atoms, 24 k-points): 16 s on 4 vCPUs (AMD EPYC).", "Our DFT code, r²SCAN single point (14 atoms, 90 k-points): 15 s on 16 vCPUs (AMD EPYC).", "Our DFT code, r²SCAN single point with band energies (14 atoms, 24 k-points, bands at 75 k-points): 16 s on 16 vCPUs (AMD EPYC).", "Our DFT code, r²SCAN single point with band energies (14 atoms, 24 k-points, bands at 22 k-points): 26 s on 4 vCPUs (AMD EPYC).", "Our DFT code, HSE06 single point with band energies (14 atoms, 36 k-points, bands at 3 k-points): 3.2 min on 32 vCPUs (AMD EPYC).", "Our DFT code, r²SCAN single point with band energies (14 atoms, 40 k-points, bands at 4 k-points): 19 s on 4 vCPUs (AMD EPYC).", "Our DFT code, r²SCAN DFPT Γ-point phonons, permittivity and Born charges with their ground state (14 atoms, 60 k-points, further k-points of its own for the field's response): 3.7 min on 16 vCPUs (AMD EPYC).", "pydefect, finite-size charge corrections, 39 runs: 2 to 3 s each on 4 vCPUs, summing to 91 s.", "Its runs, timed or not, include those on the perfect crystal, and the semilocal search for the defect's structures."]}}